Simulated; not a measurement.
{"formula": "V2CoNi", "space_group": "P4/mmm", "property": "Bader charges", "method": {"name": "r²SCAN, with Bader's analysis of the density", "program": "our DFT code", "known_error": "In our tests on over 100 crystals, our DFT code's and VASP's mean charges of an element differed by 0.01 e in the median, and by about 0.3 e at most, in perchlorates, where our DFT code's match a calculation with all the electrons."}, "notes": ["A Bader charge is not an oxidation state: in a salt it's usually smaller, and in an alloy it also counts how the atoms share the space.", "Our own script averages the atoms' charges, and gives any maximum of the density on a bond between two like atoms of a non-metal or metalloid to those atoms.", "Electrons between the atoms, as in an electride, count as an atom's unless the density has a maximum there.", "The remaining notes are on the crystal's structure and ground state.", "r²SCAN puts the magnetic metals Cr, Fe and Co too low in energy beside many of their compounds, so one that has been made can seem unstable, most of all where that element is among its competing phases.", "r²SCAN can give a metal moments that are too large, or that the real one lacks, and can choose the wrong order."], "structure": {"cell": {"a": 3.6, "c": 3.58}, "sites": [["V", "2e", 0, 0.5, 0.5], ["Co", "1a", 0, 0, 0], ["Ni", "1c", 0.5, 0.5, 0]], "relaxed_in": "r²SCAN", "starting_structure": "a calculated one from the Alexandria database"}, "values": {"mean_charges_e": {"V": 0.81, "Co": -0.73, "Ni": -0.9}, "mean_basin_volumes_Å3": {"V": 10.0, "Co": 13.1, "Ni": 13.2}}, "ground_state": {"method": "r²SCAN", "program": "our DFT code", "energy_above_hull_meV_per_atom": 63, "magnetic_order": "antiferromagnetic"}, "run_times": {"this_property": ["Our DFT code, r²SCAN single point with Bader charges (8 atoms, 2,352 k-points, spin-polarised): 40 s on 16 vCPUs (AMD EPYC)."]}}